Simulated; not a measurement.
{"formula": "C16H16Cl2O2Sn", "space_group": "Cc", "property": "orbital make-up of the electronic states", "method": {"name": "r²SCAN+rVV10, with Löwdin's projections of the states", "program": "our DFT code", "known_error": "In our tests on 61 crystals, our DFT code and VASP agreed within 0.05 eV on a centre and 1 point on a share nine times in ten, but another choice of orbitals often changes a share by 10 to 60% of itself, and typically moves a centre by 0.1 eV, or by 0.3 for an early metal's d and 0.7 for a metal's p."}, "notes": ["Our DFT code projects the states on free atoms' orbitals, made orthogonal by Löwdin's method, and our own script averages over energy, so counts and shares are approximate.", "A shell's centre is the mean energy of the middle 80% of its filled states, over all its element's atoms, and its marks are the means around their 10% and 90% points. Its count includes its share of the bonds, so a formally empty shell has one too.", "What a shell has below the lowest energy that is counted, as in the 2s bands of N, O and F, is left out, so its count can be short.", "Energies are from the valence-band top, and states are counted down to −12 eV, or −17 for Sn 5s. A shell may have gaps between its marks, so its centre is a mean and needn't be a level. Weight in a distant band can pull a mark far out, and the centre too.", "The shares of the highest filled and the lowest empty state are means over any states that are degenerate with them. Those within 0.3 eV can differ, since a flatter band nearby can outweigh that state.", "The rest of the states lies in shells that aren't named, such as most elements' outer s, or in no orbital, as between the atoms.", "These states are calculated without spin–orbit coupling, which would split Sn 5p.", "The remaining notes are on the crystal's structure and ground state.", "The gap in r²SCAN+rVV10 is typically 20 to 30% too narrow, by our tests."], "structure": {"cell": {"a": 12.336, "b": 11.811, "c": 11.208, "beta": 92.93}, "sites": [["Sn", "4a", -0.0011, 0.0446, -0.001], ["H", "4a", 0.0022, 0.4672, 0.7009], ["H", "4a", 0.1018, 0.1293, 0.6934], ["H", "4a", 0.1491, 0.1864, 0.4002], ["H", "4a", 0.1459, 0.266, 0.9851], ["H", "4a", 0.1463, 0.4373, 0.859], ["H", "4a", 0.1842, 0.4861, 0.5888], ["H", "4a", 0.2311, 0.0639, 0.9069], ["H", "4a", 0.2559, 0.3683, 0.538], ["H", "4a", 0.2827, 0.2108, 0.7389], ["H", "4a", 0.2927, 0.4282, 0.678], ["H", "4a", 0.3136, 0.4449, 0.9391], ["H", "4a", 0.3575, 0.3944, 0.0808], ["H", "4a", 0.3561, 0.1745, 0.1682], ["H", "4a", 0.3591, 0.3501, 0.2882], ["H", "4a", 0.4114, 0.019, 0.4537], ["H", "4a", 0.4376, 0.1575, 0.6181], ["C", "4a", 0.0029, 0.1948, 0.8944], ["C", "4a", 0.0026, 0.3909, 0.7545], ["C", "4a", 0.0258, 0.136, 0.2654], ["C", "4a", 0.0836, 0.2255, 0.3458], ["C", "4a", 0.0834, 0.2768, 0.9141], ["C", "4a", 0.0837, 0.3738, 0.8435], ["C", "4a", 0.1535, 0.0258, 0.5476], ["C", "4a", 0.1692, 0.1035, 0.6411], ["C", "4a", 0.2418, 0.0048, 0.9809], ["C", "4a", 0.2715, 0.1498, 0.6669], ["C", "4a", 0.2652, 0.4484, 0.5863], ["C", "4a", 0.3438, 0.0419, 0.5068], ["C", "4a", 0.3435, 0.4713, 0.0283], ["C", "4a", 0.3586, 0.1196, 0.5995], ["C", "4a", 0.4208, 0.189, 0.2359], ["C", "4a", 0.4221, 0.2872, 0.3046], ["O", "4a", 0.0131, 0.1596, 0.1566], ["O", "4a", 0.4962, 0.4532, 0.8136], ["Cl", "4a", 0.1406, 0.3365, 0.263], ["Cl", "4a", 0.4891, 0.2206, 0.9467]], "relaxed_in": "r²SCAN+rVV10", "starting_structure": "a measured one from the Crystallography Open Database"}, "values": {"filled_shells": {"Sn 5s": {"electrons_per_atom": 1.1, "centre_eV": -6.09, "lower_mark_eV": -11.0, "upper_mark_eV": -2.2}, "Sn 5p": {"electrons_per_atom": 1.5, "centre_eV": -2.58, "lower_mark_eV": -8.0, "upper_mark_eV": -0.5}, "H 1s": {"electrons_per_atom": 0.7, "centre_eV": -4.8, "lower_mark_eV": -9.3, "upper_mark_eV": -1.9}, "C 2p": {"electrons_per_atom": 2.9, "centre_eV": -3.79, "lower_mark_eV": -8.3, "upper_mark_eV": -0.3}, "O 2p": {"electrons_per_atom": 4.7, "centre_eV": -3.57, "lower_mark_eV": -7.7, "upper_mark_eV": -0.9}, "Cl 3p": {"electrons_per_atom": 5.1, "centre_eV": -2.67, "lower_mark_eV": -6.2, "upper_mark_eV": -1.3}}, "shares_within_0.3_eV_of_the_valence_band_top_percent": {"C 2p": 93, "O 2p": 2, "Cl 3p": 1, "H 1s": 1, "Sn 5p": 1, "the rest": 1}, "shares_within_0.3_eV_of_the_conduction_band_bottom_percent": {"C 2p": 44, "Cl 3p": 21, "O 2p": 18, "H 1s": 1, "Sn 5p": 1, "the rest": 16}, "shares_of_the_highest_filled_state_percent": {"C 2p": 89, "H 1s": 3, "Sn 5p": 3, "O 2p": 2, "Cl 3p": 1, "the rest": 2}, "shares_of_the_lowest_empty_state_percent": {"C 2p": 46, "Cl 3p": 20, "O 2p": 17, "H 1s": 1, "Sn 5p": 1, "the rest": 15}}, "ground_state": {"method": "r²SCAN+rVV10", "program": "our DFT code", "energy_above_hull_meV_per_atom": 239, "magnetic_order": "none"}, "run_times": {"this_property": ["Our DFT code, r²SCAN+rVV10 single point with density of states (74 atoms, 3×3×3 k-mesh, 245-point k-mesh for the density of states): 4.5 min on 16 vCPUs (AMD EPYC)."]}}